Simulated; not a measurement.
{"formula": "Li5ScO4", "space_group": "P2/m", "property": "effective masses", "method": {"name": "r²SCAN without spin–orbit coupling or phonons, as the bare bands' conductivity masses, averaged over each edge's carriers at 300 K", "program": "The DFT code and BoltzTraP2 26.3.1", "known_error": "In our tests against HSE06 with spin–orbit coupling, r²SCAN's mean masses were 8% off for the electrons of 12 semiconductors and 13% off for the holes of nine, which were mostly too light."}, "notes": ["A carrier's mass is the harmonic mean over directions.", "The distance to the next band is the least at one k-point, among the states within 0.1 eV of the edge.", "The remaining notes are on the crystal's structure and ground state.", "The gap in r²SCAN is typically 20 to 30% too narrow, by our tests."], "values": {"electron_mass_mₑ": 1.5, "electron_masses_by_direction_mₑ": {"along b": 0.62, "at 9° from [10−1]": 3.6, "at 11° from [101]": 7.4}, "electron_density_of_states_mass_mₑ": 2.3, "effective_density_of_conduction_states_at_300_K_per_cm3": 8.6e+19, "conduction_bottom_at": "Γ", "distance_to_the_next_conduction_band_eV": 1.65, "hole_mass_mₑ": 2.4, "hole_masses_by_direction_mₑ": {"at 4° from [101]": 1.4, "at 2° from [10−1]": 3.2, "along b": 4.5}, "hole_density_of_states_mass_mₑ": 3.9, "effective_density_of_valence_states_at_300_K_per_cm3": 1.9e+20, "valence_top_at": "Γ", "distance_to_the_next_valence_band_eV": 0.0}, "structure": {"cell": {"a": 5.155, "b": 3.162, "c": 5.363, "beta": 91.56}, "sites": [["Li", "1a", 0, 0, 0], ["Li", "2m", 0.3838, 0, 0.679], ["Li", "2n", 0.3507, 0.5, 0.1482], ["Sc", "1f", 0, 0.5, 0.5], ["O", "2m", 0.2283, 0, 0.3396], ["O", "2n", 0.2538, 0.5, 0.8138]], "relaxed_in": "r²SCAN", "starting_structure": "a calculated one from the Open Quantum Materials Database"}, "ground_state": {"method": "r²SCAN", "program": "dft", "energy_above_hull_meV_per_atom": 27, "magnetic_order": "none"}, "run_times": {"this_property": ["r²SCAN single point with band energies (10 atoms, 90 k-points, bands at 168 k-points): 11 s on 4 vCPUs (AMD EPYC).", "r²SCAN single point with band energies, 4 runs (10 atoms, 90 k-points): from 6 s (bands at 291 k-points) to 7 s (bands at 320 k-points) on 16 vCPUs (AMD EPYC), summing to 26 s.", "BoltzTraP2, band interpolation and Boltzmann transport (10 atoms, 6 bands, 689 irreducible k-points): 13 s on 4 vCPUs (Intel Xeon).", "Together these used 8.5 vCPU-minutes."]}}